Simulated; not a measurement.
{"formula": "KCr3O8", "space_group": "C2/m", "property": "Bader charges", "method": {"name": "r²SCAN+U (U = 1 eV on Cr), with Bader's analysis of the density", "program": "our DFT code", "known_error": "In our tests on over 100 crystals, our DFT code's and VASP's mean charges of an element differed by 0.01 e in the median, and by about 0.3 e at most, in perchlorates, where our DFT code's match a calculation with all the electrons."}, "notes": ["Sites are numbered by element in the order of the structure's list, and are given only where an element's atoms differ by 0.05 e or more.", "A Bader charge is not an oxidation state: in a salt it's usually smaller, and in an alloy it also counts how the atoms share the space.", "Our own script averages the atoms' charges, and gives any maximum of the density on a bond between two like atoms of a non-metal or metalloid to those atoms.", "The remaining notes are on the crystal's structure and ground state.", "In our tests on oxides, the gap in r²SCAN with a U missed measured ones by 0.5 eV on average, and was about as often too wide as too narrow.", "r²SCAN+U can choose the wrong magnetic order, or give one to a crystal that really has none."], "values": {"mean_charges_e": {"K": 0.91, "Cr": 2.14, "O": -0.92}, "charges_of_unlike_sites_e": {"Cr1": 1.99, "Cr2": 2.21, "O1": -0.9, "O2": -0.8, "O3": -0.98}, "mean_basin_volumes_Å3": {"K": 19.9, "Cr": 7.3, "O": 16.3}}, "structure": {"cell": {"a": 8.557, "b": 5.449, "c": 7.655, "beta": 95.12}, "sites": [["K", "2a", 0, 0, 0], ["Cr", "2c", 0, 0, 0.5], ["Cr", "4i", 0.374, 0, 0.7043], ["O", "4i", 0.2258, 0, 0.5537], ["O", "4i", 0.3167, 0, 0.897], ["O", "8j", 0.0179, 0.2489, 0.3183]], "relaxed_in": "r²SCAN+U (U = 1 eV on Cr)", "starting_structure": "a measured one from the Crystallography Open Database"}, "ground_state": {"method": "r²SCAN+U", "program": "our DFT code", "energy_above_hull_meV_per_atom": 0, "magnetic_order": "antiferromagnetic"}, "notes_on_the_results": {"notes": ["The basins leave out 3% of the cell, where the density is under 0.001 electrons per bohr³."]}, "run_times": {"this_property": ["Our DFT code, r²SCAN+U single point with Bader charges (24 atoms, 120 k-points, spin-polarised): 50 s on 16 vCPUs (AMD EPYC)."]}}